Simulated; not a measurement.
{"formula": "Cu2HgSiTe3S", "space_group": "Cm", "property": "refractive index and optical absorption", "method": {"name": "r²SCAN+rVV10 by independent particles, moved to HSE06's gap, without excitons, local fields, phonons or spin–orbit coupling", "program": "dft", "known_error": "In our tests on 54 crystals with direct gaps over 1.2 eV, it missed the refractive index measured below the gap by 3% on average, while Abbe numbers were about a quarter too high, and absorption near the edge was often only half the measured."}, "notes": ["The onsets share the error of HSE06's gap. In our tests on 80 compounds of Cu or Ag, HSE06 missed the measured gap by 0.35 eV on average, and was usually too narrow.", "The remaining notes are on the crystal's structure and ground state.", "The ground state's two gaps alone don't show whether spin–orbit coupling has inverted the bands.", "r²SCAN+rVV10 puts Cu's and Ag's filled d levels too high, so such a compound's gap is typically 0.6 to 1.1 eV too narrow, and can close."], "caution": "Some of these results are doubtful; see the notes after them.", "structure": {"cell": {"a": 8.411, "b": 8.466, "c": 7.002, "beta": 125.91}, "sites": [["Cu", "4b", 0, 0.2233, 0], ["Hg", "2a", 0.5018, 0, 0.4775], ["Si", "2a", 0.0093, 0, 0.455], ["Te", "2a", 0.6353, 0, 0.1895], ["Te", "4b", 0.1296, 0.2261, 0.7465], ["S", "2a", 0.0992, 0, 0.2227]], "relaxed_in": "r²SCAN+rVV10", "starting_structure": "a calculated one from the Open Quantum Materials Database"}, "values": {"refractive_index_at_long_wavelengths": 3.27, "electronic_permittivity": 10.7, "refractive_index_at_589_nm": 3.74, "refractive_index_at_589_nm_by_polarisation": {"at 23° from a": 3.56, "along b": 3.86, "at 13° from c": 3.82}, "birefringence_at_long_wavelengths": 0.292, "birefringence_at_589_nm": 0.298, "abbe_number": null, "onset_of_direct_absorption_at_1_per_μm_eV": 0.99, "onset_above_band_gap_eV": 0.2, "onset_of_direct_absorption_at_10_per_μm_eV": 1.95, "direct_absorption_at_589_nm_per_μm": 15, "efficiency_of_an_ideal_solar_cell_0.5_μm_thick_by_direct_absorption_percent": 22.8}, "ground_state": {"method": "r²SCAN+rVV10", "program": "dft", "energy_above_hull_meV_per_atom": 45, "magnetic_order": "none"}, "notes_on_the_results": {"notes": ["Every transition is moved up by 0.55 eV, which makes the least direct gap 0.91 eV, as in HSE06. The band gap in HSE06 is 0.79 eV, and without phonons nothing is absorbed between the two.", "The transition across r²SCAN+rVV10's least direct gap, at Γ, is allowed: its Kane energy 2|p|²/m is 1.30 eV, as a mean over polarisations. Another strong transition lies only 0.14 eV higher, and isn't counted.", "Some polarisation reaches 1 per μm at 0.92 eV, and at 1.28 eV all of them do, a spread of 0.36 eV. The first polarisation lies at 50° from a and the last at 18° from c, 87° apart.", "Up to 8 eV, the mean ε₂, smoothed, has a peak of 13 at 3.8 eV.", "Light of 589 nm lies above the direct gap, so the index there is the real part of a complex one, which we haven't tested and which can change fast with the wavelength. The mean index doesn't rise from 656 nm to 486, where it is 3.64 and 3.47, so it has no Abbe number.", "Sunlight (AM1.5G) offers 55.1 mA/cm² above the band gap of 0.79 eV, of which a film 500 nm thick on a mirror, with no reflection at its front, absorbs 49.1 by direct transitions. With only the radiative loss of a perfect absorber with that gap, a film's efficiency would be 22.8%. That is as uncertain as the absorption near the edge.", "The shift exceeds the gap that it corrects, so the strength of the absorption near the edge is uncertain. If p, d or f levels of Hg and Te form a band edge, spin–orbit coupling mixes them, which can shrink the spread between polarisations.", "Spin–orbit coupling, which is left out, narrows the least direct gap by 0.11 eV, and may move the onsets by as much."]}, "run_times": {"this_property": ["HSE06 single point with band energies, 2 runs (8 atoms, 75 k-points): 26 s (bands at 2 k-points) and 45 s (bands at 5 k-points) on 16 vCPUs (AMD EPYC).", "HSE06 single point (8 atoms, 75 k-points): 67 s on 16 vCPUs (AMD EPYC).", "r²SCAN+rVV10 single point with independent-particle optics, 2 runs (8 atoms, 180 k-points): 45 s (1 k-point for the optics, 11 empty bands) and 9.0 min (38 empty bands) on 4 vCPUs (AMD EPYC).", "Together these used 76 vCPU-minutes."]}}